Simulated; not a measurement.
{"formula": "TbAl2Si2", "space_group": "P-3m1", "property": "surface energy and work function", "of": {"face": "(0 0 0 1)", "termination": "Al, with Si at 0.64 Å beneath it as cut"}, "method": {"name": "r²SCAN on a slab", "program": "our DFT code", "known_error": "In our r²SCAN tests, work functions were 0.2 eV too low on average and up to 0.7 (37 faces of 16 crystals), and five elements' mean surface energies within 21% of measurement; compounds' are untested."}, "notes": ["The surface stress is rough: in our test on one face of a metal, it went from 0.8 to 1.9 N/m with the mesh and the thickness.", "The cut breaks 13.2 Al–Si (2.52 Å) bonds per nm², besides 19.8 Al–Al (3.06 Å) contacts, for the two new faces together.", "The slab is bare and stoichiometric. A learned potential (PET-OMat) chose its cut and starting positions, from which r²SCAN relaxed it. A reconstruction may have been missed, and no other thickness was tried.", "The remaining notes are on the crystal's structure and ground state.", "Tb is calculated as trivalent, with its 4f electrons held in the core, so their moment and levels are left out. Its PAW file is pslibrary's, regenerated with an added f projector that was set by agreement with VASP."], "values": {"surface_energy_J_per_m2": 0.89, "work_function_eV": 4.21, "tensile_surface_stress_averaged_over_directions_N_per_m": 1.5, "outer_atoms_move_out_from_slab_middle_A": {"Al": -0.13}}, "structure": {"cell": {"a": 4.178, "c": 6.629}, "sites": [["Tb", "1a", 0, 0, 0], ["Al", "2d", "1/3", "2/3", 0.3578], ["Si", "2d", "1/3", "2/3", 0.7382]], "relaxed_in": "r²SCAN", "starting_structure": "a measured one from the Crystallography Open Database", "slab": {"atoms": 10, "thickness_A": 13.3, "surface_cell": {"a": 4.18, "b": 4.18, "gamma": 120.0}}}, "ground_state": {"method": "r²SCAN", "program": "our DFT code", "energy_above_hull_meV_per_atom": 0, "magnetic_order_without_4f_moments": "none"}, "run_times": {"this_property": ["The learned potential PET-OMat, first guess at the structure, which DFT may not use (5 atoms): 9 s on 4 vCPUs (AMD EPYC).", "The learned potential PET-OMat, screening and relaxations of candidate slabs, 3 runs (at most 112 atoms): from 27 s (1 face) to 2.4 min (12 faces) on 16 vCPUs (AMD EPYC), summing to 3.5 min.", "Our DFT code, r²SCAN relaxation in a fixed cell, 4 runs (cell with vacuum): from 6 s (10 atoms, 81 k-points, 5 steps) to 39 s (40 atoms, 25 k-points, 5 steps) on 16 vCPUs, summing to 1.8 min.", "Our DFT code, r²SCAN single point, 4 runs: from 14 s (5 atoms, 1,690 k-points) to 52 s (5 atoms, 2,106 k-points) on 4 vCPUs (AMD EPYC), summing to 2.2 min.", "Our DFT code, r²SCAN single point, 4 runs: from 16 s (10 atoms, 882 k-points) to 45 s (40 atoms, 49 k-points, cell with vacuum) on 16 vCPUs (AMD EPYC), summing to 1.8 min.", "Together these used 2.0 vCPU-hours.", "These runs were for 4 cuts of its faces together."]}}